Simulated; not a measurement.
{"formula": "NaNO", "space_group": "P2_1/c", "property": "point defect", "of": {"defect": "Cl on O's site", "site": ["O", "4e", 0.0271, 0.1526, 0.8626]}, "method": {"name": "HSE06 supercell at one k-point, with the atoms held where r²SCAN left them after a search in PBEsol, and corrected for its size", "program": "VASP 6.6.1, with our DFT code for the band gap and the permittivities, and pydefect 0.10.1 for the correction"}, "notes": ["Charges from +1 to −1 were calculated, in a supercell of 96 atoms whose images lie 11.0 Å apart. There, at one mean-value k-point, away from Γ, VASP relaxed eleven defect structures with PBEsol, and then, with r²SCAN, the best at each charge that the defect held. A relaxation stops, often at its first step in the second functional, once it is predicted to gain under 4 meV more in the first or 8 meV in the second, and that gain is counted. One that runs out of steps may have up to 50 meV left. The size correction (after Kumagai and Oba) uses a static permittivity of 5.4 to 9.2 by axis. Of two sites it is on the one that is lowest at a charge of +1, by 0.12 eV in PBEsol. Its other charges were started only there, and on another site its levels may differ.", "Only the nearest neighbours are listed, so longer bonds may be left out.", "The remaining notes are on the crystal's structure and ground state.", "The gap in r²SCAN is typically 20 to 30% too narrow, by our tests."], "caution": "Some of these results are doubtful; see the notes after them.", "values": {"host_band_gap_eV": 4.89, "stable_charges": [1, 0, -1], "transition_levels": [{"charges": "+1/0", "above_valence_band_eV": 1.54, "below_conduction_band_eV": 3.36}, {"charges": "0/-1", "above_valence_band_eV": 2.94, "below_conduction_band_eV": 1.95}]}, "structure": {"cell": {"a": 5.087, "b": 9.138, "c": 6.034, "beta": 98.73}, "sites": [["Na", "4e", 0.1808, 0.0644, 0.2811], ["Na", "4e", 0.2886, 0.7487, 0.9356], ["N", "4e", 0.2837, 0.1715, 0.8435], ["N", "4e", 0.4043, 0.0716, 0.7528], ["O", "4e", 0.0271, 0.1526, 0.8626], ["O", "4e", 0.2704, 0.5495, 0.1783]], "relaxed_in": "r²SCAN", "starting_structure": "a calculated one from the Open Quantum Materials Database"}, "ground_state": {"method": "r²SCAN", "program": "our DFT code", "energy_above_hull_meV_per_atom": 72, "magnetic_order": "none"}, "notes_on_the_results": {"notes": ["VASP then ran HSE06 on three of the defect's structures and on the perfect cell, with the atoms held. Those are the states that were stable in r²SCAN or might become so, and the hybrid hasn't tested any other charge. The valence-band top is the perfect cell's highest level, moved by r²SCAN's step from its k-point to the true top, and the gap of 4.9 eV is HSE06's by our DFT code.", "As the Fermi level rises through the gap, the defect's charge goes from +1 to 0, then −1. (+1/0) lies 1.54 eV above the valence-band top and 3.36 eV below the conduction-band bottom. (0/−1) lies 2.94 eV above the valence-band top and 1.95 eV below the conduction-band bottom.", "Counting from the valence-band top, the study from r²SCAN's energies, in the same gap, has (+1/0) at 1.43 eV; (0/−1) at 2.81 eV.", "At a charge of +1, it has 5 Na at 2.54 to 2.76 Å, 2 N at 2.71 to 2.83 Å and 1 O at 3.03 Å, where O had 2 N at 1.34 to 2.25 Å, 5 Na at 2.34 to 2.77 Å and 1 O at 2.57 Å, and lies 0.3 Å off the site, and one N atom has moved 1.6 Å away from the defect's site. At a charge of 0, with one unpaired electron and 57% of the atoms' spin on one N, it has 5 Na at 2.51 to 2.73 Å, 2 N at 2.70 to 2.98 Å and 1 O at 3.02 Å, where O had 2 N at 1.34 to 2.25 Å, 5 Na at 2.34 to 2.77 Å and 1 O at 2.57 Å, and lies 0.3 Å off the site, and one N atom has moved 1.5 Å away from the defect's site. At a charge of −1, it has 5 Na at 2.48 to 2.76 Å and 2 N at 2.83 to 2.97 Å, where O had 2 N at 1.34 to 2.25 Å and 5 Na at 2.34 to 2.77 Å, and lies 0.3 Å off the site, and one N atom has moved 1.6 Å away from the defect's site.", "At a charge of +1, HSE06 leaves a force of 1.5 eV/Å, net of any in the perfect cell, on an atom, so that state might gain up to some tenths of an eV by relaxing.", "HSE06 often makes so wide a gap too narrow, by a few tenths of an eV or, in the widest, by over 2 eV, so levels may lie further from one edge or both than is given, and one just inside the true gap may be missed."], "on_the_method": {"known_error": "Twenty donors' levels were 0.13 eV from measured ones on average, but the eight deeper than 0.1 eV were 0.3 off and the worst 1.2."}}, "run_times": {"this_property": ["Our DFT code, r²SCAN single point (24 atoms, 40 k-points): 12 s on 4 vCPUs (AMD EPYC).", "Our DFT code, HSE06 single point with band energies (24 atoms, 24 k-points, bands at 2 k-points): 62 s on 16 vCPUs (AMD EPYC).", "Our DFT code, r²SCAN single point with band energies (24 atoms, 84 k-points, bands at 4 k-points): 8 s on 16 vCPUs (AMD EPYC).", "Our DFT code, r²SCAN DFPT Γ-point phonons, permittivity and Born charges with their ground state (24 atoms, 40 k-points, further k-points of its own for the field's response): 38 s on 16 vCPUs (AMD EPYC).", "pydefect, finite-size charge corrections, 12 runs: 2 to 3 s each on 4 vCPUs (Intel Xeon), summing to 25 s.", "Its runs, timed or not, include those on the perfect crystal, and the semilocal search for the defect's structures."]}}